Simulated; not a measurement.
{"step": "SiN(CH3)2* + H* → HN(CH3)2* + Si*", "face": "IrSi(011)", "about": "Part of a network of reactions for the thermal atomic layer deposition of IrSi on itself. The slab was cut from the crystal at rev-vdW-DF2's lattice (a = 5.556, b = 3.295, c = 6.265 Å), and is 7.4 Å thick, with its lowest 50% of atoms held and Si outermost. In rev-vdW-DF2 it had the lowest surface energy, by only 1 to 3%, of 38 endings of 9 low-index faces that aren't polar, each in its smallest cell, at chemical potentials midway between those of the film's equilibria with its two neighbouring solids. In rev-vdW-DF2's tests of this slab with Cl, CO and an adatom, a finer k-mesh than the energies' moved an energy of adsorption by up to 0.03 eV (1.6%), and more held layers by 0.07 eV (4.1%), where the percentages are of those energies' mean size.", "method": "Plane-wave PAW DFT in our DFT code. rev-vdW-DF2 made the structures and vibrations, from starts that learned potentials proposed, and r²SCAN+rVV10, optB88-vdW and RPBE are single points on those structures. optB88-vdW is close kin to rev-vdW-DF2, so their agreement shows little, and RPBE has no dispersion, so it binds large fragments too weakly. A star marks what is adsorbed. Each fragment is alone in its cell on a clean face, where a film that grows is crowded and rough. Energies are electronic, with no zero-point energy unless they say so. The slab is Ir48Si48, with its lowest 48 atoms held, in a cell of 1.57 nm² by 25 Å, with a dipole correction. Its k-mesh is 2×2 shifted for structures and 2×2 shifted for energies, which are extrapolated from a Gaussian smearing of 0.2 eV. Each energy had a search for lower electronic states. rev-vdW-DF2's also tested for a magnet, and the other methods have spin only where it found one. Wavenumbers are with the slab held still, so by the reduced mass the stretch of a bond to one of its atoms is too low, by up to about half where that atom is much the lighter. Reactants and products are each at their lowest found, and apart, from runs that aren't among those timed here. Atoms count as bonded within 1.22 times the sum of their covalent radii plus 0.1 Å, and hollows of different stacking aren't told apart.", "search": "The learned potential PET-MAD began 36 scans and 80 guesses with the bonds half made, and refined the lowest, which it also tried at 24 other places. Another learned potential climbed from 32 copies of the lowest tops. DFT tried 2 of the lowest paths, and a lower one may exist. Moves between sites and conformers are taken to be faster than the step. One calculator jumped between all these structures, which is the likely cause of any warning on its trajectory's energy.", "known_errors": ["Against 15 barriers of small molecules on Ru, Rh, Ir and NiAl, derived from measurements (three are those of functionals that match molecular beams, one of them RPBE), the mean absolute error was 0.41 eV (46% of the mean size) in rev-vdW-DF2, 0.50 (55%) in r²SCAN+rVV10, 0.35 (39%) in optB88-vdW and 0.16 (18%) in RPBE. On average rev-vdW-DF2 put the 7 from the gas 0.56 eV (77%) too low, the 5 splittings on the surface 0.29 eV (31%) too low and the 3 recombinations 0.28 eV (22%) too high. In rev-vdW-DF2, 29 differences between them of over 0.2 eV (0.87 on average) were 58% off, and 86% had the right sign. So rev-vdW-DF2 missed our pass mark (0.2 eV and 25%, with differences under 50% off and 85% right in sign). RPBE met it. Trends between faces are barely tested. No measured case had a halogen, a precursor or a large ligand, or was on Mo or a silicide.", "A random 162 steps were searched again on PET-MAD alone, about three times as hard and from another seed. In rev-vdW-DF2 its top was over 0.1 eV lower (about 14% of a typical barrier) in 24, and that much higher in 11. Only 10 of the lower ones were converged saddles that lead to the products, and those were at most 0.5 eV lower.", "As a test of the program alone, VASP made r²SCAN+rVV10 single points on the same structures for 1099 steps of smaller fragments without spin. Its barriers differed from our DFT code's by a mean 0.004 eV (0.6% of their mean size), and by at most 0.03."], "outcome": "The top is a saddle that was converged on DFT's forces, with a negative curvature along its mode. DFT relaxations from its two sides gave the structures before and after it. Those could stop at 0.05 eV/Å, so either may be a shelf and no true minimum.", "top_above_the_reactants_eV": {"rev-vdW-DF2": 1.0, "r²SCAN+rVV10": 1.11, "optB88-vdW": 1.09, "RPBE": 0.88, "range": "0.23 eV, 23% of their mean size (0.11 eV without RPBE)"}, "reaction_energy_eV": {"rev-vdW-DF2": -0.1, "r²SCAN+rVV10": -0.1, "optB88-vdW": -0.08, "RPBE": -0.36, "range": "0.28 eV, 175% of their mean size (0.02 eV without RPBE)", "signs": "agree"}, "rates": {"about": "By transition-state theory, at kT/h over the highest in free energy of the top and the two sides, with no tunnelling, diffusion or count of equivalent paths. Where two fragments meet, a constant is per site, and is to be multiplied by both coverages. The adsorbate's atoms vibrate harmonically on a rigid slab, with imaginary modes and those under 50 cm⁻¹ raised to that, which understates the entropy of what is loosely bound.", "°C": [200, 300, 400], "forward": {"rev-vdW-DF2_zero_point_change_to_the_top_eV": -0.07, "rev-vdW-DF2_prefactor_over_the_top_at_300_°C_per_s": "1.2e+13", "log10_rate_constant_per_s": {"rev-vdW-DF2": [3.1, 4.9, 6.1], "r²SCAN+rVV10": [2.0, 3.9, 5.3], "optB88-vdW": [2.2, 4.1, 5.5], "RPBE": [4.4, 6.0, 7.1], "range": [2.4, 2.1, 1.8], "range_without_RPBE": [1.1, 1.0, 0.8]}}, "backward": {"rev-vdW-DF2_zero_point_change_to_the_top_eV": -0.22, "rev-vdW-DF2_prefactor_over_the_top_at_300_°C_per_s": "2.8e+12", "log10_rate_constant_per_s": {"rev-vdW-DF2": [3.0, 4.7, 5.9], "r²SCAN+rVV10": [1.9, 3.8, 5.2], "optB88-vdW": [2.3, 4.1, 5.4], "RPBE": [1.5, 3.5, 4.9], "range": [1.5, 1.2, 1.0], "range_without_RPBE": [1.1, 0.9, 0.7]}}}, "in_rev-vdW-DF2": {"apart": {"SiN(CH3)2*": "N to 1 Si; Si to 2 Ir and 1 Si", "H*": "H to 1 Ir", "HN(CH3)2*": "N to 1 Si", "Si*": "Si to 3 Ir and 2 Si"}, "along_the_path": {"before": {"eV_against_the_top_on_the_structures_mesh": -0.84, "parting_N5–Si10_Å": 1.95, "forming_N5–H11_Å": 4.72, "bonded": "N to 1 Si; Si to 3 Ir and 2 Si; H to 2 Ir"}, "top": {"eV_against_the_top_on_the_structures_mesh": 0.0, "parting_N5–Si10_Å": 3.47, "forming_N5–H11_Å": 1.6, "bonded": "N to 1 Si; Si to 3 Ir and 2 Si; H to 1 Ir"}, "after": {"eV_against_the_top_on_the_structures_mesh": -0.84, "parting_N5–Si10_Å": 3.39, "forming_N5–H11_Å": 1.03, "bonded": "N to 1 Si; Si to 3 Ir and 2 Si"}}, "at_the_top": {"bonds_to_the_slab_Å": {"N5–Si(s)": [1.84], "Si10–Ir(s)": [2.42, 2.52, 2.55], "Si10–Si(s)": [2.58, 2.68], "H11–Ir(s)": [1.74]}, "own_bonds_Å": {"C1–N5": 1.46, "N5–C6": 1.46}, "bader_charge_e": 0.2, "bader_charges_e": {"C1": 0.32, "N5": -1.27, "C6": 0.32, "Si10": 0.6}, "work_function_eV": {"clean": 4.95, "with_it": 4.41}, "d_band_centre_of_the_bonded_atoms_when_clean_eV": -2.13, "largest_move_of_a_slab_atom_Å": 0.31, "wavenumbers_cm-1": "743i 84 106 123 163 206 213 226 274 281 310 356 511 832 907 1029 1069 1114 1146 1220 1277 1381 1409 1419 1427 1435 1448 2897 2902 2962 2965 2999 3005", "structure_Å": "C1 0.00 0.00 2.88; H2 0.31 -0.90 3.44; H3 0.87 0.36 2.31; H4 -0.32 0.78 3.59; N5 -1.10 -0.31 1.97; C6 -2.33 -0.69 2.66; H7 -3.16 -0.75 1.94; H8 -2.57 0.05 3.43; H9 -2.22 -1.68 3.14; Si10 1.23 -2.64 0.87; H11 -1.36 0.95 1.02; Si(s) -0.77 -0.96 0.28; Si(s) 1.04 -2.18 -1.65; Ir(s) 1.70 -4.43 -0.70; Ir(s) 3.21 -1.85 -0.47; Ir(s) -0.82 -3.29 -0.48; Ir(s) -1.50 1.15 -0.70"}}, "run_times": ["a search for a fragment's poses with the learned potential PET-MAD (106 atoms): 723 s on 16 vCPUs (AMD EPYC).", "a search for a step's saddles with the learned potential PET-MAD (107 atoms): 3,358 s on 16 vCPUs (AMD EPYC).", "rev-vdW-DF2 search for a saddle and its ends in our DFT code, with the learned potential PET-MAD choosing the steps (107 atoms): 2,920 s on 16 vCPUs (Intel Xeon).", "rev-vdW-DF2 relaxation of a slab in our DFT code (96 atoms): 55 s on 16 vCPUs (AMD EPYC).", "rev-vdW-DF2 single point on a slab in our DFT code, with a search for lower electronic states, 3 runs (96 to 107 atoms): 29 to 302 s each on 16 vCPUs (AMD EPYC).", "r²SCAN+rVV10 single point on a slab in our DFT code, with a search for lower electronic states, 2 runs (96 to 107 atoms): 116 to 617 s each on 16 vCPUs (AMD EPYC, Intel Xeon).", "optB88-vdW single point on a slab in our DFT code, with a search for lower electronic states, 2 runs (96 to 107 atoms): 31 to 44 s each on 16 vCPUs (AMD EPYC).", "RPBE single point on a slab in our DFT code, with a search for lower electronic states, 2 runs (96 to 107 atoms): 21 to 39 s each on 16 vCPUs (AMD EPYC).", "searches for saddles and their ends with a learned potential, and not DFT (107 atoms): 44 s on one shared H100.", "rev-vdW-DF2 force constants of an adsorbate by finite differences in our DFT code, 2 runs (107 atoms): 495 to 2,829 s each on 16 vCPUs (AMD EPYC, Intel Xeon)."]}